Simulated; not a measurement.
{"formula": "La3Mg", "space_group": "Imm2", "property": "electric field gradients and quadrupole couplings", "method": {"name": "r²SCAN", "program": "dft", "known_error": "In our tests on 74 crystals, 83 quadrupole couplings of various elements lay typically 10% from the measured ones, and within 25% four times in five, though small ones can be far off."}, "notes": ["The gradients are for atoms at rest. Vzz is the tensor's principal value of largest size. A coupling is the size of eQVzz/h, for the isotope's tabulated quadrupole moment Q (Stone, IAEA, INDC(NDS)-0833, 2021). A site's number counts its element's sites in the structure's order."], "caution": "Some of these results are doubtful; see the notes after them.", "values": {"sites": {"La1": {"Vzz_1e21_V_per_m2": 8.56, "asymmetry": 0.68, "Vzz_axis": "along b", "isotope": "139La", "quadrupole_coupling_size_MHz": 42.6, "highest_NQR_line_MHz": 8.69}, "La2": {"Vzz_1e21_V_per_m2": 11.3, "asymmetry": 0.6, "Vzz_axis": "at 83° to its shortest bond (to Mg)", "isotope": "139La", "quadrupole_coupling_size_MHz": 56.3, "highest_NQR_line_MHz": 11.6}, "Mg": {"Vzz_1e21_V_per_m2": 0.56, "asymmetry": 0.69, "isotope": "25Mg", "quadrupole_coupling_size_MHz": 2.67, "highest_NQR_line_MHz": 0.744}}}, "structure": {"cell": {"a": 3.798, "b": 11.725, "c": 6.154}, "sites": [["La", "2a", 0, 0, 0], ["La", "4d", 0, 0.2287, 0.3691], ["Mg", "2b", 0, 0.5, 0.0187]], "relaxed_in": "r²SCAN", "starting_structure": "a calculated one from the Alexandria database"}, "ground_state": {"method": "r²SCAN", "program": "dft", "energy_above_hull_meV_per_atom": 36, "magnetic_order": "none"}, "notes_on_the_results": {"notes": ["At Mg, a coarser mesh of k-points may change the gradient by up to a quarter, or by 0.04 × 10²¹ V/m² where it is small.", "The remaining notes are on the crystal's structure and ground state.", "Another structure of this formula, one built by analogy with a form of Tb₃Mg, in space group P4/mmm, lies 31 meV per atom below the crystal."]}, "run_times": {"this_property": ["r²SCAN single point with electric field gradients, 2 runs (4 atoms): 9 s (3,000 k-points) and 22 s (7,776 k-points) on 16 vCPUs (AMD EPYC)."]}}